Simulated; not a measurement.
{"formula": "CrVSe4", "space_group": "P-6m2", "property": "magnetic ordering temperature, exchange couplings and magnons", "method": {"name": "r²SCAN linear response, with a classical Monte Carlo", "program": "The DFT code and UppASD 6.0.2", "known_error": "On insulators it came within a fifth of the measured ordering temperature for 10 of 16 in our first test, but within a quarter for only 3 of 11 in a second, where it gave 0.5 to 5 times the measured one."}, "notes": ["These values belong to the calculated collinear order, which may well not be the real one, and another order would have others.", "The spins are turned slightly, with all the electrons free to relax, and the energy is mapped on E = −Σ J e·e over pairs of unit vectors, so a positive J favours parallel spins.", "The response is on a k-mesh of 64 points, with 252 empty bands and a smearing of 0.05 eV.", "The model leaves out anisotropy, which can hold a collinear order against a small gain.", "The Curie–Weiss temperature is much rougher than an ordering temperature, and can have the wrong sign where couplings compete.", "A coupling's neighbours are the number of such pairs that an atom of its first site has, on average.", "For Cr, Mn, Fe and Ni, r²SCAN's couplings are about 1.1 to 1.7 times too strong (judging by Alaei et al., arXiv:2504.15764). Classical spins order too low, which partly hides that in the temperature.", "The remaining notes are on the crystal's structure and ground state.", "r²SCAN+rVV10 can choose the wrong magnetic order, or give one to a crystal that really has none."], "caution": "Some of these results are doubtful; see the notes after them.", "structure": {"cell": {"a": 3.318, "c": 12.857}, "sites": [["Cr", "1a", 0, 0, 0], ["V", "1d", "1/3", "2/3", 0.5], ["Se", "2g", 0, 0, 0.3766], ["Se", "2h", "1/3", "2/3", 0.1217]], "relaxed_in": "r²SCAN+rVV10", "starting_structure": "a calculated one from the Open Quantum Materials Database"}, "values": {"curie_temperature_K": null, "mean_field_temperature_K": null, "curie_weiss_temperature_K": -417, "model_keeps_the_order": false, "magnon_bandwidth_meV": null, "mean_spins_with_what_they_induce_μB": {"Cr": 1.66, "V": 1.0}, "chief_couplings": [{"pair": "Cr–Cr", "distance_Å": 3.32, "neighbours": 2, "spins": "opposed", "J_meV": -67.1}, {"pair": "Cr–Cr", "distance_Å": 3.32, "neighbours": 4, "spins": "half opposed", "J_meV": -14.7}, {"pair": "Cr–Cr", "distance_Å": 5.75, "neighbours": 2, "spins": "opposed", "J_meV": -17.4}, {"pair": "Cr–Cr", "distance_Å": 5.75, "neighbours": 4, "spins": "parallel", "J_meV": 0.7}, {"pair": "Cr–Cr", "distance_Å": 6.64, "neighbours": 2, "spins": "opposed", "J_meV": 13.9}, {"pair": "Cr–Cr", "distance_Å": 6.64, "neighbours": 2, "spins": "parallel", "J_meV": -4.5}, {"pair": "Cr–Cr", "distance_Å": 6.64, "neighbours": 2, "spins": "opposed", "J_meV": 1.0}, {"pair": "Cr–Cr", "distance_Å": 8.78, "neighbours": 12, "spins": "33% opposed", "J_meV": {"from": -3.5, "to": 2.0}}, {"pair": "V–V", "distance_Å": 3.32, "neighbours": 6, "spins": "parallel", "J_meV": 43.3}, {"pair": "V–V", "distance_Å": 5.75, "neighbours": 6, "spins": "parallel", "J_meV": -6.4}, {"pair": "V–V", "distance_Å": 6.64, "neighbours": 6, "spins": "parallel", "J_meV": -3.0}, {"pair": "Cr–V", "distance_Å": 7.48, "neighbours": 6, "spins": "half opposed", "J_meV": {"from": -0.42, "to": -0.26}}]}, "ground_state": {"method": "r²SCAN+rVV10", "program": "dft", "energy_above_hull_meV_per_atom": 87, "magnetic_order": "ferrimagnetic", "kind_of_order_is_decided_in_this_method": false}, "notes_on_the_results": {"notes": ["In this calculation it is an insulator, with a gap of 0.16 eV. That is judged on a k-mesh, between whose points so narrow a gap may close.", "All of one atom's couplings add up to: Cr +161, V +206 meV. In such a sum each counts as positive where it favours this order. The model fades them out between 7 and 14 Å, and each sum is of the faded ones, though the chief couplings are given whole. Pairs that the crystal's symmetry relates have different couplings in this order, which no Heisenberg model on a rigid lattice would give. One cause may be that the order strains the cell, so that the pairs' lengths differ from those listed by up to 0.02 Å. The couplings are therefore averaged, and then add up to: Cr +42.8, V +206 meV. In the model, parallel spins lie 67 meV per spin above this order, with the structure held.", "Cooled in UppASD, the model ends in a spiral or canted state, 15 meV per spin below this order. That gain is 18.9% of the cooled state's energy. In that state the Cr–Cr pairs at 3.32 Å that are opposed in this order have a mean cosine of 0.00, and the Cr–Cr pairs at 3.32 Å that are parallel in this order have a mean cosine of −1.00. That is for the averaged couplings. With those that were calculated, a small turn lowers this order's energy.", "In a classical Monte Carlo (UppASD) the cooled state orders at 168 K, against 797 K in mean field. Since that state isn't the collinear order that was calculated, neither of its temperatures is given as a value. Couplings from small turns may not hold so far from the calculated order, so they suggest only that turning some spins would lower it. In one direction its order has next to no stiffness, since its layers or chains are hardly coupled or since couplings cancel, and a lone layer or chain of such spins never quite orders. So the Monte Carlo's figure is only an estimate: the temperature at which the order spreads across the finite sample that was simulated, or across one of its layers. Whether and where the real crystal orders would depend on its anisotropy and on quantum fluctuations, which are left out. In a ferrimagnet the Curie–Weiss temperature describes only the susceptibility far above the transition, and says little about the transition itself.", "With the same couplings, quantum spins that all had one S would have mean-field and Curie–Weiss temperatures (S + 1)/S times as large as these classical ones. But the model's moments differ in size, and if the real spins do too, no such factor holds.", "The remaining notes are on the crystal's structure and ground state.", "The magnetic order is undecided, since the states that were compared may fill their orbitals differently.", "In its magnetic order, a distortion strains the crystal by up to 0.3% and shifts atoms by up to 0.01 Å, which is averaged out in the structure that is given.", "Calculated moments can open a gap as narrow as this crystal's in one that is really a metal, as r²SCAN's do in TaSe₂, though a real gap may also be wider."]}, "run_times": {"this_property": ["r²SCAN single point (24 atoms, 36 k-points, spin-polarised, light settings): 17 s on 16 vCPUs (AMD EPYC).", "r²SCAN single point with exchange couplings (24 atoms, 64 k-points, spin-polarised): 27 min on 16 vCPUs (AMD EPYC).", "UppASD, classical Heisenberg Monte Carlo temperature scan with the model's ground state (8 spins and 680 couplings per cell, supercells of some thousands of spins): 2.0 min on 16 vCPUs (AMD EPYC).", "Together these used 7.7 vCPU-hours."]}}